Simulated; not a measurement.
{"formula": "MnHfO3", "space_group": "R-3", "property": "refractive index and optical absorption", "method": {"name": "r²SCAN+U by independent particles, moved to HSE06's gap, without excitons, local fields, phonons or spin–orbit coupling", "program": "dft", "known_error": "We have no test on magnets, and in our tests on 54 other crystals with direct gaps over 1.2 eV, it missed the refractive index measured below the gap by 3% on average."}, "notes": ["In a magnet one shift for all transitions is crude, and those within an ion's own shell, which colour many such crystals, are missing.", "The onsets share the error of HSE06's gap. We have no test on such salts of divalent manganese, and in our tests on ten ionic halides without moments, to which it gave 4 to 6 eV, HSE06 was 1.1 to 2.6 eV narrower than the measured band gap.", "Coordinates of k are in the reciprocal axes of the conventional cell.", "The remaining notes are on the crystal's structure and ground state.", "In our tests on oxides of divalent Mn or Ni, the gap in r²SCAN with a U was mostly too narrow, by up to 1.8 eV.", "r²SCAN+U can choose the wrong magnetic order, or give one to a crystal that really has none."], "values": {"refractive_index_at_long_wavelengths": 2.01, "electronic_permittivity": 4.05, "refractive_index_at_589_nm": 2.05, "refractive_index_at_589_nm_by_polarisation": {"across c": 2.07, "along c": 2.0}, "birefringence_at_long_wavelengths": 0.069, "birefringence_at_589_nm": 0.073, "abbe_number": 37, "onset_of_direct_absorption_at_1_per_μm_eV": 5.07, "onset_above_band_gap_eV": 0.28, "onset_of_direct_absorption_at_10_per_μm_eV": 5.18, "direct_absorption_at_589_nm_per_μm": 0, "efficiency_of_an_ideal_solar_cell_0.5_μm_thick_by_direct_absorption_percent": 0.0}, "structure": {"cell": {"a": 5.407, "c": 14.462}, "sites": [["Mn", "6c", 0, 0, 0.1393], ["Hf", "6c", 0, 0, 0.3527], ["O", "18f", 0.0168, 0.308, 0.2539]], "relaxed_in": "r²SCAN+U (U = 1.7 eV on Mn)", "starting_structure": "a calculated one from the Open Quantum Materials Database"}, "ground_state": {"method": "r²SCAN+U", "program": "dft", "energy_above_hull_meV_per_atom": 31, "magnetic_order": "antiferromagnetic"}, "notes_on_the_results": {"notes": ["Every transition is moved up by 0.91 eV, which makes the least direct gap 4.95 eV, as in HSE06. The band gap in HSE06 is 4.79 eV, and without phonons nothing is absorbed between the two.", "The transition across r²SCAN+U's least direct gap, at a point near k = (0, 0, 0.2), is weak: its Kane energy 2|p|²/m is 0.21 eV, as a mean over polarisations (0.32 across c and 0.00 along c). The first transition at that point whose mean Kane energy is 1 eV or more lies 1.32 eV higher.", "The polarisations' onsets lie close together: their spread, from where one reaches 1 per μm to where all do, is 0.04 eV.", "Up to 12 eV, the mean ε₂, smoothed by 0.1 eV, has peaks of 1.6 at 5.4 eV and 5.1 at 7.7 eV."]}, "run_times": {"this_property": ["HSE06 single point with band energies (10 atoms, 50 k-points, bands at 7 k-points, spin-polarised): 30 s on 16 vCPUs (AMD EPYC).", "r²SCAN+U single point with independent-particle optics (10 atoms, 7×7×7 k-mesh, 49 empty bands, k·p interpolation between the k-points, spin-polarised): 35 min on 4 vCPUs (AMD EPYC).", "r²SCAN+U single point with independent-particle optics (10 atoms, 7×7×7 k-mesh, 1 k-point for the optics, 37 empty bands, spin-polarised): 30 s on 16 vCPUs (AMD EPYC).", "Together these used 2.6 vCPU-hours."]}}